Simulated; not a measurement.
{"formula": "AgBiMo2O8", "space_group": "I-4m2", "property": "refractive index and optical absorption", "method": {"name": "r²SCAN with spin–orbit coupling, by independent particles, with the shift that would give HSE06's gap without the coupling, and without excitons, local fields or phonons", "program": "dft", "known_error": "In our tests it missed 15 measured gaps of compounds of Tl, Pb or Bi by 0.4 eV on average, mostly too low, and eight refractive indices were 4% too high."}, "notes": ["Each transition is smeared by 0.1 eV, which limits how well an onset is placed.", "The onsets share the error of HSE06's gap. In our tests on 25 oxides of early transition metals to which it gave 2 to 4 eV, HSE06 missed the measured gap, mostly an edge of absorption, by 0.4 eV on average, and was usually too wide.", "The remaining notes are on the crystal's structure and ground state.", "r²SCAN puts Cu's and Ag's filled d levels too high, so such a compound's gap is typically 0.8 to 1.5 eV too narrow, and can close.", "With spin–orbit coupling a gap in r²SCAN is usually too narrow, so it needn't be nearer the real one than the gap without."], "values": {"refractive_index_at_long_wavelengths": 2.18, "electronic_permittivity": 4.74, "refractive_index_at_589_nm": 2.26, "refractive_index_at_589_nm_by_polarisation": {"across c": 2.2, "along c": 2.38}, "birefringence_at_long_wavelengths": 0.145, "birefringence_at_589_nm": 0.178, "abbe_number": 18, "onset_of_direct_absorption_at_1_per_μm_eV": 3.08, "onset_above_band_gap_eV": 0.09, "onset_of_direct_absorption_at_10_per_μm_eV": 4.79, "direct_absorption_at_589_nm_per_μm": 0, "efficiency_of_an_ideal_solar_cell_0.5_μm_thick_by_direct_absorption_percent": 3.4}, "structure": {"cell": {"a": 7.449, "c": 6.644}, "sites": [["Ag", "2a", 0, 0, 0], ["Bi", "2c", 0, 0.5, 0.25], ["Mo", "2b", 0, 0, 0.5], ["Mo", "2d", 0, 0.5, 0.75], ["O", "8i", 0.1946, 0, 0.6519], ["O", "8i", 0.3165, 0, 0.0795]], "relaxed_in": "r²SCAN", "starting_structure": "a calculated one from the Alexandria database"}, "ground_state": {"method": "r²SCAN", "program": "dft", "energy_above_hull_meV_per_atom": 61, "magnetic_order": "none"}, "notes_on_the_results": {"notes": ["Every transition is moved up by 1.14 eV, which without the coupling would make the least direct gap 3.45 eV, as in HSE06. The coupling narrows r²SCAN's least direct gap by 0.37 eV, to 1.94 eV, which the shift makes 3.08 eV. It narrows r²SCAN's band gap by 0.38 eV, and the same change turns the 3.37 eV in HSE06 into 3.00 eV.", "Some polarisation reaches 1 per μm at 3.08 eV, and at 3.24 eV all of them do, a spread of 0.16 eV. By axis, it is first reached at 3.24 eV across c and 3.08 eV along c.", "Up to 10 eV, the mean ε₂, smoothed by 0.1 eV, has peaks of 4.3 at 5.1 eV, 7.5 at 6.4 eV and 5.5 at 8.6 eV.", "Sunlight (AM1.5G) offers 1.9 mA/cm² above the band gap of 3.00 eV, of which a film 500 nm thick on a mirror, with no reflection at its front, absorbs 1.4 by direct transitions. With only the radiative loss of a perfect absorber with that gap, a film's efficiency would be 3.4%.", "Without the coupling, by the same functional and shift, absorption would reach 1 per μm at 3.45 eV, which is 0.08 eV above its band gap of 3.37 eV; the spread between polarisations would be 0.18 eV; the index at 589 nm would be 2.22; the Abbe number would be 21.4; a film's efficiency would be 1.3%.", "The remaining notes are on the crystal's structure and ground state.", "The crystal lies 61 meV per atom above another structure of this formula, one from OQMD in space group I-4."]}, "run_times": {"this_property": ["r²SCAN single point (12 atoms, 45 k-points): 8 s on 4 vCPUs (AMD EPYC).", "HSE06 single point with band energies (12 atoms, 45 k-points, bands at 7 k-points): 20 s on 16 vCPUs (AMD EPYC).", "r²SCAN+SOC single point with band energies (12 atoms, 45 k-points, with a search for the band edges over many further k-points): 22 s on 16 vCPUs (AMD EPYC).", "r²SCAN+SOC single point with independent-particle optics (12 atoms, 5×5×5 k-mesh, 25×25×25 k-mesh for the optics, 208 bands): 23 min on 16 vCPUs (AMD EPYC).", "r²SCAN single point with independent-particle optics (12 atoms, 5×5×5 k-mesh, 25×25×25 k-mesh for the optics, 104 bands): 2.8 min on 16 vCPUs (AMD EPYC).", "r²SCAN single point with independent-particle optics (12 atoms, 5×5×5 k-mesh, 104 bands, k·p interpolation between the k-points): 41 s on 4 vCPUs (AMD EPYC).", "Together these used 7.1 vCPU-hours."]}}